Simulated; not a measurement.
{"formula": "MoO3", "space_group": "Pnma", "property": "vacancy", "of": {"defect": "O vacancy", "site": ["O", "4c", 0.0889, 0.25, 0.5205], "charge": 0}, "method": {"name": "r²SCAN+rVV10 supercell, relaxed in a fixed cell", "program": "dft", "known_error": "In 25 pure metals the vacancy's energy was 0.3 eV from the measured one on average and up to 1.1 eV off, and O's in twelve oxides 0.8 eV and up to 1.9; no alloy or metallic compound was checked, and of magnetic compounds only two oxides, whose O vacancies were 0.3 and 0.9 eV too high."}, "notes": ["It is in a supercell of 128 atoms that repeats every 10.7 Å.", "In the compound the chemical potential of O is at most its element's, and wherever it is lower, the vacancy costs less by as much.", "Only the neutral defect was calculated, though in a crystal with a gap a charged one may cost less.", "An element's sites are numbered in the order in which the structure lists them.", "The remaining notes are on the crystal's structure and ground state.", "A real form can lie above another if it is made at high pressure or temperature. DFT can also misrank two forms, as r²SCAN puts rutile above anatase, and hcp Co above bcc.", "The gap in r²SCAN+rVV10 is typically 20 to 30% too narrow, by our tests."], "caution": "The crystal's structure or ground state is in some doubt; see the notes after the results.", "structure": {"cell": {"a": 13.766, "b": 3.677, "c": 3.907}, "sites": [["Mo", "4c", 0.105, 0.25, 0.0779], ["O", "4c", 0.0889, 0.25, 0.5205], ["O", "4c", 0.2256, 0.25, 0.0345], ["O", "4c", 0.4338, 0.25, 0.4999]], "relaxed_in": "r²SCAN+rVV10", "starting_structure": "a measured one from the Crystallography Open Database"}, "values": {"formation_energy_with_its_atom_put_in_its_element_eV": 2.82, "element_as": "O₂ molecules", "change_of_net_moment_muB": 0.0}, "ground_state": {"method": "r²SCAN+rVV10", "program": "dft", "energy_above_hull_meV_per_atom": 24, "magnetic_order": "none"}, "notes_on_the_results": {"notes": ["Of the sites that DFT relaxed, the cheapest is O1. With no atom moved, it would take 5.61 eV in a run without spin, and perhaps less with spin.", "Relaxing moves the nearest atom, Mo, by 0.55 Å outwards. The distances that shorten by 0.4 Å or more, to under 3.6 Å, are 1 Mo–O from 2.19 to 1.74 Å, 2 Mo–O from 4.00 to 3.59 Å and 1 O–O from 3.91 to 3.47 Å.", "The crystal's gap in r²SCAN+rVV10 is 2.32 eV, and the vacancy leaves 2.0 electrons in it, about 2.0 eV above the valence band (from 1.8 to 2.6 eV in this cell). In so small a cell, the vacancy's energy can lie 0.5 eV from a lone one's.", "A learned potential (PET-OMat) gave DFT its first guess. It also pushed the atoms around this vacancy to look for other minima, and the lowest that it reached in that way led DFT to the same energy as another starting structure. From the undistorted crystal, DFT reached the same energy. O2 doesn't count, since on relaxing a neighbour moves into the vacancy. A further site was relaxed only with that potential, which puts O3 higher, though it can misrank them.", "The remaining notes are on the crystal's structure and ground state.", "The crystal lies 24 meV per atom above another structure of this formula, in space group P2_1/c."]}, "run_times": {"this_property": ["The learned potential PET-OMat, relaxations of a supercell with a vacancy (127 atoms, 3 defect positions): 4.5 min on 16 vCPUs (AMD EPYC).", "r²SCAN+rVV10 relaxation in a fixed cell, 6 runs (4 k-points): from 9.1 min (128 atoms, 5 steps) to 18 min (127 atoms, 18 steps) on 16 vCPUs, summing to 87 min.", "r²SCAN+rVV10 single point, 13 runs (127 atoms): from 59 s (4 k-points) to 3.5 min (4 k-points, spin-polarised) on 16 vCPUs, summing to 30 min.", "r²SCAN+rVV10 single point, 2 runs (16 atoms): 9 s (32 k-points) and 19 s (128 k-points) on 4 vCPUs (AMD EPYC).", "Together these used 33 vCPU-hours.", "Its runs, timed or not, include those on the perfect crystal, but not any shared ones behind its element's energy."]}}